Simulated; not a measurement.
{"formula": "Y8Pd2Pt", "space_group": "C2/m", "property": "Bader charges", "method": {"name": "r²SCAN, with Bader's analysis of the density", "program": "our DFT code", "known_error": "In our tests on over 100 crystals, our DFT code's and VASP's mean charges of an element differed by 0.01 e in the median, and by about 0.3 e at most, in perchlorates, where our DFT code's match a calculation with all the electrons."}, "notes": ["Sites are numbered by element in the order of the structure's list, and are given only where an element's atoms differ by 0.05 e or more.", "A Bader charge is not an oxidation state: in a salt it's usually smaller, and in an alloy it also counts how the atoms share the space.", "Our own script averages the atoms' charges, and gives any maximum of the density on a bond between two like atoms of a non-metal or metalloid to those atoms.", "Electrons between the atoms, as in an electride, count as an atom's unless the density has a maximum there.", "The values leave out spin–orbit coupling."], "caution": "The crystal's structure or ground state is in some doubt; see the notes after the results.", "structure": {"cell": {"a": 17.538, "b": 5.125, "c": 6.744, "beta": 105.67}, "sites": [["Y", "4i", 0.0896, 0, 0.4418], ["Y", "4i", 0.1668, 0, 0.9775], ["Y", "4i", 0.2956, 0, 0.6748], ["Y", "4i", 0.4656, 0, 0.21], ["Pd", "4i", 0.3132, 0, 0.2744], ["Pt", "2a", 0, 0, 0]], "relaxed_in": "r²SCAN", "starting_structure": "a calculated one from the Alexandria database"}, "values": {"mean_charges_e": {"Y": 1.15, "Pd": -2.93, "Pt": -3.35}, "charges_of_unlike_sites_e": {"Y1": 0.83, "Y2": 1.37, "Y3": 1.16, "Y4": 1.24}, "mean_basin_volumes_Å3": {"Y": 21.1, "Pd": 39.1, "Pt": 44.5}}, "ground_state": {"method": "r²SCAN", "program": "our DFT code", "energy_above_hull_meV_per_atom": 63, "magnetic_order": "ferromagnetic"}, "notes_on_the_results": {"notes": ["The remaining notes are on the crystal's structure and ground state.", "DFT often gives a metal weak moments that the real one lacks, so this one's may not be real."]}, "run_times": {"this_property": ["Our DFT code, r²SCAN single point with Bader charges (11 atoms, 320 k-points, spin-polarised): 67 s on 16 vCPUs (AMD EPYC)."]}}